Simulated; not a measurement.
{"formula": "AmTiSiO5", "space_group": "Cc", "property": "refractive index and optical absorption", "method": {"name": "r²SCAN+U by independent particles, moved to HSE06's gap, without excitons, local fields, phonons or spin–orbit coupling", "program": "dft", "known_error": "We have no test on magnets, and in our tests on 54 other crystals with direct gaps over 1.2 eV, it missed the refractive index measured below the gap by 3% on average."}, "notes": ["Spin–orbit coupling, which is left out, splits a partly filled f shell, and may change the gap and this spectrum markedly.", "HSE06 can hold up moments and open a false gap in a compound that is really a metal, as many with one d electron or a mixed valence are.", "The onsets share the error of HSE06's gap. We have no test on such magnets, and in our tests on four magnetic dioxides of actinides HSE06 missed the measured gap by 0.3 eV on average.", "Coordinates of k are in the reciprocal axes of the conventional cell.", "The remaining notes are on the crystal's structure and ground state.", "Nearly all the compounds of Am from which the hull is built are copies of like elements' compounds, so a missing competing phase is likelier than usual.", "A partly filled 5f shell has several states in r²SCAN, and a calculation can end in one that is up to 0.1 eV per atom above the lowest, with another gap and another ranking of the magnetic orders. An order of the 5f electrons can distort a crystal far more here than it really does: in our tests it strained a cubic one by 3.5%. In our tests against measurement, r²SCAN bound trivalent americium too weakly, by about 0.8 eV for each Am atom, and tetravalent by 0.4. So it can make americium divalent where it really isn't.", "The ground state's moments on americium are the spins alone, without the orbital moments that spin–orbit coupling brings. In trivalent americium, the usual kind, the orbital moment cancels the spin, so americium may really have no moment.", "r²SCAN puts the filled 5f levels of americium too high and the empty ones too low, so the real gap may be much wider than r²SCAN's, as it was by 1.5 to 2 eV in our tests of three dioxides.", "r²SCAN+U can choose the wrong magnetic order, or give one to a crystal that really has none."], "caution": "Some of these results are doubtful; see the notes after them.", "values": {"refractive_index_at_long_wavelengths": 2.61, "electronic_permittivity": 6.8, "refractive_index_at_589_nm": 1.76, "refractive_index_at_589_nm_by_polarisation": {"nearly perpendicular to the bc plane": 1.11, "along b": 1.82, "at 4° from c": 2.19}, "birefringence_at_long_wavelengths": 1.008, "birefringence_at_589_nm": 1.079, "abbe_number": null, "onset_of_direct_absorption_at_1_per_μm_eV": 1.1, "onset_above_band_gap_eV": 0.03, "onset_of_direct_absorption_at_10_per_μm_eV": 1.1, "direct_absorption_at_589_nm_per_μm": 2.1, "efficiency_of_an_ideal_solar_cell_0.5_μm_thick_by_direct_absorption_percent": 24.0}, "structure": {"cell": {"a": 6.664, "b": 9.005, "c": 7.039, "beta": 112.85}, "sites": [["Am", "4a", 0, 0.1643, 0], ["Ti", "4a", 0.0087, 0.4963, 0.2729], ["Si", "4a", 0.0063, 0.1819, 0.5217], ["O", "4a", 0.0084, 0.4233, 0.0219], ["O", "4a", 0.1086, 0.2826, 0.3888], ["O", "4a", 0.1819, 0.0719, 0.6897], ["O", "4a", 0.3277, 0.4311, 0.8605], ["O", "4a", 0.4002, 0.2122, 0.1479]], "relaxed_in": "r²SCAN+U (U = 1.4 eV on Ti)", "starting_structure": "a guess, made by putting other elements into another crystal's structure, with its cell estimated from like compounds, by learned potentials and a fit to DFT's volumes"}, "ground_state": {"method": "r²SCAN+U", "program": "dft", "energy_above_hull_meV_per_atom": 0, "magnetic_order": "antiferromagnetic", "kind_of_order_is_decided_in_this_method": false}, "notes_on_the_results": {"notes": ["Every transition is moved up by 0.65 eV, which makes the least direct gap 1.10 eV, as in HSE06. The band gap in HSE06 is 1.07 eV, and without phonons nothing is absorbed between the two.", "The transition across r²SCAN+U's least direct gap, at the zone-boundary point k = (0.5, 0.5, 0), is weak: its Kane energy 2|p|²/m is 0.02 eV, as a mean over polarisations. No transition at that point up to 3.0 eV higher has a mean Kane energy of 1 eV. But absorption is strong just above that gap, so the transition across the least direct gap doesn't describe the edge.", "Up to 8 eV, the mean ε₂, smoothed by 0.1 eV, has peaks of 16 at 1.2 eV, 0.54 at 2.7 eV, 1.3 at 4.8 eV and 3.4 at 6.1 eV.", "Light of 589 nm lies above the direct gap, so the index there is the real part of a complex one, which we haven't tested and which can change fast with the wavelength. The mean index rises by 0.3923 from 656 to 486 nm, for an Abbe number of 1.9, which doesn't count, since the crystal absorbs at or near those wavelengths.", "Sunlight (AM1.5G) offers 45.0 mA/cm² above the band gap of 1.07 eV, of which a film 500 nm thick on a mirror, with no reflection at its front, absorbs 33.9. With only the radiative loss of a perfect absorber with that gap, a film's efficiency would be 24.0%. That is as uncertain as the absorption near the edge.", "The shift exceeds the gap that it corrects, so the strength of the absorption near the edge is uncertain. Where that absorption is strong, the index is uncertain too, even at long wavelengths. In a magnet one shift for all transitions is crude, and those within an ion's own shell, which colour many such crystals, are missing. With Am, spin–orbit coupling could lower the edge by anything from almost nothing to about 1.2 eV, and no value from this spectrum is corrected for that. If p, d or f levels of Am form a band edge, spin–orbit coupling mixes them, which can brighten a weak or forbidden transition, though not one that parity forbids. r²SCAN+U misplaces the f levels of Am, so the transitions from or to them are unreliable.", "The remaining notes are on the crystal's structure and ground state.", "The crystal's relaxation began in space group C2/c with 16 atoms in the primitive cell, and didn't keep that symmetry.", "The magnetic order is undecided, since the lowest states are too close to rank with confidence.", "The gap depends on the order: in r²SCAN+U and on the same k-points, another state, with a net moment of 7.0 μB per formula unit, has a gap that is 0.16 eV narrower."]}, "run_times": {"this_property": ["HSE06 single point with band energies, 2 runs (16 atoms, 48 k-points, bands at 5 k-points, spin-polarised): 12 to 21 min each on 16 vCPUs (Intel Xeon).", "PBEsol+U single point, 2 runs (16 atoms, 18 k-points, spin-polarised): 29 s to 4.8 min each on 4 vCPUs (Intel Xeon).", "PBEsol+U search for the lowest filling of the orbitals (16 atoms, 18 k-points, spin-polarised, light settings): 4.6 min on 4 vCPUs (Intel Xeon).", "r²SCAN+U single point with independent-particle optics, 2 runs (16 atoms, 504 k-points, spin-polarised): 8.3 min (1 k-point for the optics, 53 empty bands) and 90 min (79 empty bands, k·p interpolation between the k-points) on 16 vCPUs (Intel Xeon).", "Together these used 36 vCPU-hours."]}}